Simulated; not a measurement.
{"formula": "SrFe2(PO4)2·2H2O", "space_group": "C2/m", "property": "refractive index and optical absorption", "method": {"name": "r²SCAN+U by independent particles, moved to HSE06's gap, without excitons, local fields, phonons or spin–orbit coupling", "program": "dft", "known_error": "We have no test on magnets, and in our tests on 54 other crystals with direct gaps over 1.2 eV, it missed the refractive index measured below the gap by 3% on average."}, "notes": ["In a magnet one shift for all transitions is crude, and those within an ion's own shell, which colour many such crystals, are missing.", "The onsets share the error of HSE06's gap. In our tests on 44 magnetic insulators of 3d metals, HSE06 missed the measured gap, mostly an edge of absorption, by 0.7 eV on average, and was usually too wide.", "The remaining notes are on the crystal's structure and ground state.", "In our tests on oxides, the gap in r²SCAN with a U missed measured ones by 0.5 eV on average, and was about as often too wide as too narrow.", "r²SCAN+U can choose the wrong magnetic order, or give one to a crystal that really has none."], "caution": "Some of these results are doubtful; see the notes after them.", "values": {"refractive_index_at_long_wavelengths": 1.7, "electronic_permittivity": 2.89, "refractive_index_at_589_nm": 1.72, "refractive_index_at_589_nm_by_polarisation": {"along b": 1.7, "at 23° from a": 1.71, "at 49° from c": 1.74}, "birefringence_at_long_wavelengths": 0.043, "birefringence_at_589_nm": 0.045, "abbe_number": 59, "onset_of_direct_absorption_at_1_per_μm_eV": 5.4, "onset_above_band_gap_eV": 1.26, "onset_of_direct_absorption_at_10_per_μm_eV": 6.29, "direct_absorption_at_589_nm_per_μm": 0, "efficiency_of_an_ideal_solar_cell_0.5_μm_thick_by_direct_absorption_percent": 0.0}, "structure": {"cell": {"a": 8.97, "b": 6.174, "c": 7.582, "beta": 115.25}, "sites": [["Sr", "2a", 0, 0, 0], ["Fe", "4f", 0.25, 0.25, 0.5], ["H", "4i", 0.0679, 0, 0.6377], ["H", "4i", 0.2469, 0, 0.7931], ["P", "4i", 0.4122, 0, 0.218], ["O", "4i", 0.1778, 0, 0.6444], ["O", "4i", 0.2915, 0, 1.0033], ["O", "4i", 0.3037, 0, 0.3336], ["O", "8j", 0.0222, 0.2944, 0.2677]], "relaxed_in": "r²SCAN+U (U = 2.5 eV on Fe)", "starting_structure": "a calculated one from the Open Quantum Materials Database"}, "ground_state": {"method": "r²SCAN+U", "program": "dft", "energy_above_hull_meV_per_atom": 19, "magnetic_order": "antiferromagnetic"}, "notes_on_the_results": {"notes": ["Every transition is moved up by 0.67 eV, which makes the least direct gap 4.13 eV, as in HSE06. That is also its band gap.", "The transition across r²SCAN+U's least direct gap is forbidden or nearly so: its Kane energy 2|p|²/m is under 0.01 eV. No transition at that point up to 3.0 eV higher has a mean Kane energy of 1 eV.", "Direct absorption that is under 1 per μm, but can still matter in a thick piece, begins at the least direct gap of 4.13 eV.", "Some polarisation reaches 1 per μm at 4.39 eV, but from 4.45 to 5.37 eV none does, and only at 5.42 eV do they all. The first polarisation lies along a and the last along c, 66° apart. In between, the strongest absorption falls back to 0.00 per μm, at 4.57 eV.", "Up to 11 eV, the mean ε₂, smoothed by 0.1 eV, has a peak of 0.87 at 6.5 eV.", "A weaker band lies below the main absorption, and the onset at 1 per μm may be either's."]}, "run_times": {"this_property": ["HSE06 single point with band energies (38 atoms, 18 k-points, bands at 4 k-points, spin-polarised): 80 s on 16 vCPUs (Intel Xeon).", "r²SCAN+U single point with independent-particle optics (38 atoms, 120 k-points, 60-point k-mesh for the optics, 239 bands, k·p interpolation between the k-points, spin-polarised): 1.9 min on 16 vCPUs (Intel Xeon).", "r²SCAN+U single point with independent-particle optics (38 atoms, 120 k-points, 1 k-point for the optics, 84 empty bands, spin-polarised): 2.9 min on 16 vCPUs (Intel Xeon).", "Together these used 98 vCPU-minutes."]}}